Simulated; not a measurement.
{"formula": "Sr3FeN3", "space_group": "Cmcm", "property": "Bader charges", "method": {"name": "r²SCAN, with Bader's analysis of the density", "program": "our DFT code", "known_error": "In our tests on over 100 crystals, our DFT code's and VASP's mean charges of an element differed by 0.01 e in the median, and by about 0.3 e at most, in perchlorates, where our DFT code's match a calculation with all the electrons."}, "notes": ["A Bader charge is not an oxidation state: in a salt it's usually smaller, and in an alloy it also counts how the atoms share the space.", "Our own script averages the atoms' charges, and gives any maximum of the density on a bond between two like atoms of a non-metal or metalloid to those atoms.", "The remaining notes are on the crystal's structure and ground state.", "r²SCAN can choose the wrong magnetic order, or give one to a crystal that really has none."], "caution": "The crystal's structure or ground state is in some doubt; see the notes after the results.", "structure": {"cell": {"a": 8.924, "b": 10.508, "c": 5.365}, "sites": [["Sr", "4c", 0, 0.1089, 0.25], ["Sr", "8g", 0.2132, 0.3797, 0.25], ["Fe", "4c", 0, 0.6999, 0.25], ["N", "4c", 0, 0.8727, 0.25], ["N", "8g", 0.1887, 0.6365, 0.25]], "relaxed_in": "r²SCAN", "starting_structure": "a guess, made by putting other elements into a known structure and scaling its cell"}, "values": {"mean_charges_e": {"Sr": 1.41, "Fe": 0.81, "N": -1.68}, "mean_basin_volumes_Å3": {"Sr": 18.4, "Fe": 15.7, "N": 18.3}}, "ground_state": {"method": "r²SCAN", "program": "our DFT code", "energy_above_hull_meV_per_atom": 55, "magnetic_order": "antiferromagnetic"}, "notes_on_the_results": {"notes": ["The remaining notes are on the crystal's structure and ground state.", "The crystal lies 55 meV per atom above another structure of this formula, one from the Materials Project in space group P6_3/m.", "Without a U, the gap in r²SCAN of a compound with moments on an open d shell can be several times too narrow."]}, "run_times": {"this_property": ["Our DFT code, r²SCAN single point with Bader charges (28 atoms, 96 k-points, spin-polarised): 41 s on 16 vCPUs (AMD EPYC)."]}}